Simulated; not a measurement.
{"formula": "C7H10N2O", "space_group": "Pca2_1", "property": "spin–orbit splittings at the band edges", "method": {"name": "r²SCAN with spin–orbit coupling", "program": "dft", "known_error": "In our tests on 11 semiconductors with no atom heavier than tellurium, r²SCAN's split-off energies were typically 5% under the measured ones (in Carrier and Wei, arXiv:cond-mat/0403409), while its gaps are usually too narrow, and its spin splittings have had only one test against measurement (Sakano et al., arXiv:1205.3005)."}, "notes": ["The bands, and so the gap, were made self-consistent with spin–orbit coupling, with no atom moved.", "Coordinates of k are in the reciprocal axes of the conventional cell.", "The remaining notes are on the crystal's structure and ground state.", "In a crystal of molecules, the gap in r²SCAN+rVV10 was typically 35 to 45% narrower than by G₀W₀ in our tests."], "values": {"r²SCAN_gap_without_the_coupling_eV": 3.14, "r²SCAN_gap_with_the_coupling_eV": 3.14, "valence_top_at": "zone-boundary point k = (0, 0.5, 0)", "conduction_bottom_at": "zone-boundary point k = (0, 0.5, 0)", "valence_spin_splitting_meV": 0, "valence_spin_splitting_coefficient_α_eV_Å": "under 0.05", "conduction_spin_splitting_meV": 0, "conduction_spin_splitting_coefficient_α_eV_Å": "under 0.05"}, "structure": {"cell": {"a": 8.688, "b": 8.95, "c": 8.445}, "sites": [["C", "4a", -0.0024, 0.114, 0], ["C", "4a", 0.0591, 0.5679, 0.0982], ["C", "4a", 0.0865, 0.0354, 0.8933], ["C", "4a", 0.1283, 0.3346, 0.9565], ["C", "4a", 0.1447, 0.7102, 0.1408], ["C", "4a", 0.2045, 0.1129, 0.8156], ["C", "4a", 0.2257, 0.2622, 0.8461], ["H", "4a", 0.0544, 0.4037, 0.5492], ["H", "4a", 0.0375, 0.5029, 0.2056], ["H", "4a", 0.0953, 0.9409, 0.5632], ["H", "4a", 0.0649, 0.9184, 0.87], ["H", "4a", 0.0676, 0.7838, 0.2066], ["H", "4a", 0.1315, 0.6859, 0.6643], ["H", "4a", 0.1786, 0.7675, 0.0317], ["H", "4a", 0.206, 0.5419, 0.9037], ["H", "4a", 0.1845, 0.3252, 0.2874], ["H", "4a", 0.221, 0.0562, 0.2317], ["O", "4a", 0.2228, 0.6823, 0.735], ["N", "4a", 0.016, 0.2599, 0.0328], ["N", "4a", 0.1511, 0.4811, 0.9889]], "relaxed_in": "r²SCAN+rVV10", "starting_structure": "a measured one from the Crystallography Open Database"}, "ground_state": {"method": "r²SCAN+rVV10", "program": "dft", "energy_above_hull_meV_per_atom": 163, "magnetic_order": "none"}, "notes_on_the_results": {"notes": ["Without the coupling, neither edge is a threefold level that lies clear of the other bands, so no split-off energy is given.", "Spins at the valence edge: the band's two branches lie within 1 meV of each other. Near the zone-boundary point k = (0, 0.5, 0) they have no splitting that is linear in k, or one with a coefficient under 0.05 eV Å.", "Spins at the conduction edge: the band's two branches lie within 1 meV of each other. Near the zone-boundary point k = (0, 0.5, 0) they have no splitting that is linear in k, or one with a coefficient under 0.05 eV Å."]}, "run_times": {"this_property": ["r²SCAN single point, 2 runs (80 atoms): 9 s (3×3×3 k-mesh) and 21 s (54 k-points) on 16 vCPUs.", "r²SCAN single point with band energies, 3 runs (80 atoms, 3×3×3 k-mesh): from 17 s (bands at 10 k-points) to 37 s (bands at 43 k-points) on 16 vCPUs (AMD EPYC), summing to 76 s.", "r²SCAN+SOC single point with band energies (80 atoms, 3×3×3 k-mesh, with a search for the band edges over many further k-points): 3.0 min on 16 vCPUs (AMD EPYC).", "Together these used 77 vCPU-minutes."]}}